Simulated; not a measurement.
{"defect": "a dangling bond on Si, backed by three Si", "passivant": "SH", "place": "1.0 Å into the Si from interface 2, Si(001) under Si₂N₂O", "stack": "Si₂N₂O on Si(001)", "series": ["one dangling bond's passivants (at H120, a dangling bond on Si, backed by three Si) in a stack of Si₂N₂O on Si(001), by the passivant", "SH on the dangling bonds in a stack of Si₂N₂O on Si(001)"], "model": "The clean cell has 244 atoms and is 11.5 × 11.5 Å in the plane. It repeats 18 Å of Si and 10 Å of amorphous Si₂N₂O, with no vacuum. In the plane the Si has r²SCAN's lattice constant (a = 5.444 Å). The film is one small, fully bonded network of about 2.9 g/cm³, which stands in for the glass. The channel's atoms with one, two and three bonds to O or N number 2, 6 and 1 at interface 1, and 2, 6 and 1 at interface 2. The cell is one of 48 networks that were annealed by switching bonds under a model of springs, with eight H atoms on chosen sorts of site. The learned potential PET-MAD relaxed the lowest, and r²SCAN chose among eight for a low energy, a clean gap, a small field in the channel and a usual density. The first choice broke bonds as it aged, and this is a later one. The cell was aged until 47 anneals and pushes with PET-MAD proposed nothing that r²SCAN put 0.01 eV lower. r²SCAN then relaxed its atoms and its period. A real interface has many local structures, and this is only one.", "method": "Plane-wave PAW DFT in our DFT code, with waves that fade out about a cutoff of 510 eV and end at 561, the one k-point (¼, ¼, ¼) and 0.01 eV of Gaussian smearing. The meta-GGA r²SCAN and the screened hybrid HSE06 each relaxed all the atoms, at a fixed lattice. The learned potential PET-MAD, which knows no charge, relaxed 12 starts of the bare defect and 48 with the passivant, and proposed their forms. Rough neutral single points, and then the relaxed states' orbitals, suggested which charges could be stable with the Fermi level between about -1.6 and 2.7 eV on HSE06's scale below. No charge past ±4 was tried, nor past ±2 in a cell that differs from the clean one only by an O atom or an added H. r²SCAN relaxed the likeliest forms, and any that were built by rule, with the charge +1, 0 or −1 when bare and 0 with the passivant. In each charge that the passivated one held, it also relaxed any new form among the lowest two that another learned potential found from those forms and 32 or more distortions. For the passivated defect that search had two rounds, whose starts and forms are counted together, repeats included. The second had more and other distortions, and handed up to twice as many forms to r²SCAN. HSE06 relaxed the lowest of them, and further starts. Each charge's lowest state was then solved again with a free spin and a search for lower electronic states. A charge counts only if it stays at the defect, and its periodic images are removed by this study's own solution of Komsa and Pasquarello's model for layered dielectrics. The single points are only of the charges that HSE06 holds. So small a cell can't show a shallow level. A layer's band edges are calculated apart, in the same functional on a k-mesh, and lined up by the potential at its inner atoms. They are the bulk material's, and lack a thin layer's confinement, though a monolayer's are those of the lone sheet. A crystal's have r²SCAN's shift from spin–orbit coupling, which nothing else has, and a glass's lie in the tails of its bands. No energy has vibrations or temperature.", "known_errors": "Against 10 measured activation energies of H₂'s reaction with dangling bonds and of the H's loss, with zero-point terms, HSE06 was 0.35 eV off on average (16% of their size). That missed our marks, but beat predicting no change between like cases. The others' mean misses were: HISS 0.36 eV (17%), r²SCAN 0.39 eV (18%). At the Si and Ge of a channel, its barriers counted from H₂ in the gas were on average 0.33 eV too low (21%), and its energies to free an H atom 0.48 eV too high (18%). Some of the measured barriers count from H₂ dissolved in the oxide, which could move that first error by 0.1 eV (6%) either way. Those are all in Si, SiGe, SiC or SiO₂, and no other material's, passivant's or step's energy was checked. r²SCAN's anharmonic X–H stretches were on average 2.6% from 12 measured ones, some of them on free surfaces. That failed our check, as it did no better between like cases than predicting no change. Against 10 measured levels of dangling bonds at Si and SiC under SiO₂, HSE06 was 0.58 eV off on average (28% of the gap). That failed our check, as it did no better between like cases than predicting no change. On Si its +1/0 levels were on average 0.31 eV too low (28%), and its 0/−1 levels 0.13 eV too high (12%). On SiC those of a C adatom over a second-layer C, which may not be the measured centre, were 2.01 eV too high (62%). Against 46 measured levels of main-group defects in bulk crystals, placed in the middle of such stacks' channels, HSE06 gave a value for 43, and was 0.13 eV off on average (7% of the gap). That missed our marks, but beat predicting no change between like cases. Against 24 measured levels of transition metals placed likewise, HSE06 was 0.18 eV off on average (13% of the gap). That passed our check. Against 9 measured levels in insulators, which are less surely assigned, HSE06 gave a value for 7, and was 0.54 eV off on average (8% of the insulator's calculated gap), mostly too low. That missed our marks, but beat predicting no change between like cases. Against 36 measured valence offsets at insulators, HSE06 was 0.73 eV off on average (36% of their size), mostly too low. That missed our marks, but beat predicting no change between like cases. HSE06's isotropic hyperfine couplings were a median of 22% from 9 measured ones. That missed our marks, but beat predicting no change between like cases. A 4×4 k-mesh moved r²SCAN's formation energies of seven defects by up to 0.03 eV (about 1%) in a stack on Si that is 12 Å wide, and a Si vacancy's by 0.18 eV (about 5%) in one of 11 Å. The search for forms had one round unless the method says two, and it can miss a lower one, above all in a glass. After one round, a harder search put some charge over 0.1 eV lower in r²SCAN in 18 of 70 random defects, by 0.55 eV on average (19% of those formation energies) and up to 1.3. After two, a third round did so in 8 of 50 others, by 0.47 eV on average (23% of those formation energies) and up to 1.0. A state with fewer than two unpaired electrons had our DFT code's light search for lower electronic states, and its standard one lowered none of 180 such states. In 139 defects, VASP's r²SCAN levels on the same structures differed by 0.02 eV on average (0.8% of the first layer's HSE06 gap). In 73 cases drawn at random, a wider search from another seed found a passivated form over 0.1 eV lower in r²SCAN for 21, by up to 3.44 eV (74% of its binding energy). In 69 cases, VASP's r²SCAN binding energy on the same structures differed by 0.03 eV on average (0.5%).", "notes": ["The stack was built round an H atom at this site, so a larger passivant may have less room than one that was there as the insulator grew.", "In each charge the search preferred forms in which the passivant stays as a cap on that atom. One with other bonds can be lower.", "Bare: At a level outside the gap of Si, one of the two charges would in time give its carrier to those bands. It stays at the defect here, since this thin cell's gap is wider or its own atoms hold it.", "With the passivant: No other charge was run, as no form had an orbital at the defect that could take one in that range. This cell can't show a shallow level.", "With the passivant: The defect may have further levels in its own layer's wider gap, since a charge whose orbital lies in the bands of Si can't be kept on it here.", "With the passivant: In charge 0 it lies 0.2 Å into the amorphous Si₂N₂O from interface 2, Si(001) under Si₂N₂O."], "conventions": "Edges, levels and orbitals count from each functional's own valence edge of Si, where that layer comes nearest to the bare defect. A built-in field makes that edge vary with depth, which moves any energy that changes the charge. A binding energy is what it takes to remove the passivant, and a reaction energy is negative where passivation gives energy off. A solid element has its r²SCAN structure, a dense k-mesh, and no spin unless it's Cr, Mn, Fe, Co or Ni. An energy at an edge or at mid-gap has the Fermi level there in Si, and each defect in its lowest held charge. Atoms keep their numbers in the clean stack, added ones follow those, and z runs across the layers. Each near atom is at its periodic image nearest the defect, so a bond may cross the cell's edge. An IAO charge is an atom's charge in our DFT code's intrinsic atomic orbitals.", "band_edges_eV": {"HSE06": {"Si": {"valence": 0.0, "conduction": 1.13}, "amorphous Si₂N₂O": {"valence": -1.78, "conduction": 3.23}}, "HISS": {"Si": {"valence": 0.0, "conduction": 1.41}, "amorphous Si₂N₂O": {"valence": -2.08, "conduction": 3.8}}, "TASK": {"Si": {"valence": 0.0, "conduction": 1.0}, "amorphous Si₂N₂O": {"valence": -1.65, "conduction": 3.64}}, "r²SCAN": {"Si": {"valence": 0.0, "conduction": 0.76}, "amorphous Si₂N₂O": {"valence": -1.43, "conduction": 2.64}}, "G₀W₀ from HSE06, in the bulk crystal, on HSE06's scale, with no like correction to the defect's levels": {"known_error": "G₀W₀'s edges aren't shown to be better than the hybrids'. It has no vertex terms or vibrations, its gap of Si is 1.41 eV, or 26% over the 1.12 measured at room temperature, and a start from r²SCAN made seven crystals' gaps 6 to 15% narrower.", "Si": {"valence": -0.55, "conduction": 0.86}}}, "binding_energy_eV": {"against a free SH radical": {"with both in charge 0": {"HSE06": 1.58, "HISS": 1.6, "r²SCAN": 1.66}, "at the valence edge": {"HSE06": 1.58, "HISS": 1.52, "r²SCAN": 1.66}, "at mid-gap": {"HSE06": 1.58, "HISS": 1.6, "r²SCAN": 1.66}, "at the conduction edge": {"HSE06": 1.38, "HISS": 1.45, "r²SCAN": 1.58}}}, "reaction_energy_at_mid-gap_eV": {"exchanging atoms with orthorhombic S₈ and H₂ molecules": {"HSE06": -0.23, "HISS": -0.36, "r²SCAN": -0.22}, "from H₂S, giving off 1/2 H₂": {"HSE06": 0.19, "HISS": 0.13, "r²SCAN": 0.06}}, "effect on the gap of Si": {"bare, it has a deep level in the gap; with the passivant, it is neutral across the gap": ["HSE06", "HISS", "r²SCAN"]}, "lowest_held_charges_as_the_Fermi_level_rises_through_that_gap": {"bare": {"HSE06": ["0", "−1"], "HISS": ["+1", "0", "−1"], "TASK": ["0", "−1"], "r²SCAN": ["0", "−1"]}, "passivated": {"HSE06": ["0"], "HISS": ["0"], "r²SCAN": ["0"]}}, "charge_transition_levels_eV": {"bare": {"+1/0": {"HSE06": -0.02, "HISS": 0.08, "TASK": -0.29, "r²SCAN": -0.28}, "0/−1": {"HSE06": 0.93, "HISS": 1.26, "TASK": 0.8, "r²SCAN": 0.67}}, "passivated": "No deep level was found."}, "agreement_of_the_functionals": {"spread_of_the_binding_energy_at_mid-gap": "0.08 eV, or 5% of HSE06's binding energy", "all_give_the_reaction_with_the_elements_one_sign": true, "all_give_one_effect_on_the_gap": true}, "bare_at_mid-gap_in_HSE06": [{"charge": "0", "net_spin_moment_mu_B": 1, "atoms": [{"atom": "Si8", "bonds_angstrom": {"Si16": 2.355, "Si17": 2.363, "Si2": 2.436}, "bond_angles_degrees": [107.9, 110.2, 112.4], "iao_charge": -0.03, "iao_charge_in_the_clean_stack": 0.11}], "largest_move_of_a_host_atom_angstrom": {"within 5 Å": 0.08, "beyond": 0.05}, "hirshfeld_spins": {"Si8": 0.55}, "hyperfine_couplings_MHz": [{"atom": "Si8", "isotope": "Si-29", "isotropic": -271.8, "principal_values": [-410.7, -203.6, -201.2]}, {"atom": "Si19", "isotope": "Si-29", "isotropic": -35.5, "principal_values": [-40.5, -33.5, -32.4]}, {"atom": "Si20", "isotope": "Si-29", "isotropic": -30.1, "principal_values": [-33.5, -29.1, -27.8]}, {"atom": "Si2", "isotope": "Si-29", "isotropic": -13.2, "principal_values": [-22.9, -9.0, -7.7]}], "localised_orbitals": [{"eV": -0.29, "spin": "up", "filling": 1.0, "share_on_the_near_atoms": 0.41, "largest_shares": {"Si8": 0.21}}, {"eV": 1.2, "spin": "down", "filling": 0.0, "share_on_the_near_atoms": 0.63, "largest_shares": {"Si8": 0.32, "Si2": 0.05}}], "included_correction_for_periodic_images_eV": 0.0}], "passivated_in_HSE06": [{"charge": "0", "net_spin_moment_mu_B": 0, "atoms": [{"atom": "S245", "bonds_angstrom": {"H246": 1.336, "Si8": 2.138}, "bond_angles_degrees": [88.7], "iao_charge": -0.2}, {"atom": "H246", "bonds_angstrom": {"S245": 1.336}, "iao_charge": 0.12}, {"atom": "Si8", "bonds_angstrom": {"S245": 2.138, "Si17": 2.355, "Si16": 2.371, "Si2": 2.437}, "bond_angles_degrees": [84.4, 109.9, 113.4, 115.2, 115.5, 116.6], "iao_charge": 0.18, "iao_charge_in_the_clean_stack": 0.11}], "new_bonds_angstrom": {"Si8–S245": 2.14, "S245–H246": 1.34}, "largest_move_of_a_host_atom_angstrom": {"within 5 Å": 0.27, "beyond": 0.1}, "included_correction_for_periodic_images_eV": 0.0, "near_atoms_angstrom": {"S245": [-0.26, -0.34, -0.73], "H246": [0.58, 0.7, -0.67], "Si8": [-0.31, -0.36, 1.41], "Si2": [2.12, -0.39, 1.22], "N144": [2.7, -0.71, -0.41], "O242": [-0.53, 2.28, -1.61], "Si16": [-1.15, 1.59, 2.47], "Si192": [2.18, -1.35, -1.95], "O244": [-2.2, -1.76, -1.63], "N160": [1.57, -0.13, -3.02], "O226": [-2.88, 0.89, -1.83], "Si17": [-1.28, -2.28, 2.37], "Si208": [-3.27, -0.58, -1.3], "Si181": [-1.72, 1.76, -2.6], "N154": [0.41, 3.69, 0.36], "N152": [1.47, -2.9, -2.07], "Si214": [0.1, 3.77, -1.32], "Si201": [0.21, -0.23, -4.09], "Si19": [0.73, 1.65, 3.84], "H176": [2.39, 2.35, -2.91], "Si20": [0.59, -2.35, 3.85]}}], "hydrogen's_vibrations_in_r²SCAN": {"charge": "0", "stretches_with_only_that_bond's_atoms_moving_per_cm": [{"bond": "S245–H246", "length_angstrom": 1.338, "with_H": {"harmonic": 2690, "anharmonic_fundamental": 2590}, "with_D": {"harmonic": 1931, "anharmonic_fundamental": 1880}}]}, "higher_forms_with_the_passivant": {"charge 0": {"r²SCAN": [{"eV_higher": 0.21, "net_spin_moment_mu_B": 0, "new_bonds_angstrom": {"Si8–S245": 2.12, "S245–H246": 1.34}}]}}, "run_times": ["r²SCAN relaxation in our DFT code, 10 runs (243 to 244 atoms): 43 to 359 s each on 16 vCPUs (AMD EPYC, Intel Xeon).", "search of the defect's forms with the learned potential PET-MAD, 3 runs (243 to 245 atoms): 247 to 308 s each on 16 vCPUs (AMD EPYC, Intel Xeon).", "r²SCAN single point with a search for lower states in our DFT code, 4 runs (243 to 244 atoms): 87 to 348 s each on 16 vCPUs (AMD EPYC, Intel Xeon).", "r²SCAN rough single points on the proposed forms in our DFT code, 5 runs (243 to 245 atoms): 18 to 176 s each on 16 vCPUs (AMD EPYC, AMD EPYC 9755, Intel Xeon).", "HSE06 relaxation in our DFT code (244 atoms): 251 s on 16 vCPUs (AMD EPYC).", "HSE06 single point with a search for lower states in our DFT code, 2 runs (243 to 244 atoms): 364 to 626 s each on 32 vCPUs (AMD EPYC).", "HSE06 relaxation in our DFT code, 3 runs (243 atoms): 19 to 23 s each on one H200.", "HSE06 single point with a search for lower states in our DFT code, 2 runs (243 atoms): 28 to 32 s each on one H200.", "HISS single point with a search for lower states in our DFT code, 3 runs (243 atoms): 45 to 62 s each on one H200.", "HISS single point with a search for lower states in our DFT code (244 atoms): 365 s on 32 vCPUs (AMD EPYC).", "TASK single point with a search for lower states in our DFT code, 4 runs (243 to 244 atoms): 93 to 336 s each on 16 vCPUs (AMD EPYC, Intel Xeon).", "r²SCAN relaxation in our DFT code, 6 runs (245 atoms): 11 to 14 s each on one H100.", "relaxations with a learned potential, and not DFT, 2 runs (245 atoms): 6 to 16 s each on one shared H100.", "r²SCAN single point with a search for lower states in our DFT code (245 atoms): 13 s on one H100.", "HSE06 relaxation in our DFT code (245 atoms): 16 s on one H100.", "HSE06 single point with a search for lower states in our DFT code (245 atoms): 30 s on one H100.", "HISS single point with a search for lower states in our DFT code (245 atoms): 50 s on one H100.", "r²SCAN displacements of hydrogen in our DFT code (245 atoms): 230 s on 16 vCPUs (Intel Xeon 6975P-C)."]}